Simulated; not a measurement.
{"formula": "K2Mg(CO3)2", "space_group": "R-3m", "property": "the elastic constants, and the bulk, shear and Young's moduli", "method": {"name": "small strains, starting from the crystal as relaxed in PBE", "program": "our DFT code", "run_in": "PBE", "as_run": ["Our DFT code strained the relaxed crystal, in PBE."], "by_quantity": ["bulk modulus: PBE, Hill's mean"], "in_general": "The cell is strained slightly along each independent direction, its atoms are relaxed, and the elastic constants are read from the stresses, in the ground state's own method and magnetic order. The moduli are Hill's means for a dense polycrystal at 0 K. They say how a perfect crystal gives at first, and nothing of when it yields or breaks. Our DFT code, VASP or ABINIT gives the forces and stresses, and our own scripts fit the constants to them. Outside our DFT code they also relax the atoms, and they correct VASP's stress for its cutoff."}, "notes": ["Our DFT code strained the relaxed crystal, in PBE."], "caution": "Some of these results are doubtful; see the notes after them.", "structure": {"cell": {"a": 5.206, "c": 17.84}, "sites": [["K", "6c", 0, 0, 0.2118], ["Mg", "3a", 0, 0, 0], ["C", "6c", 0, 0, 0.4027], ["O", "18h", 0.1439, 0.8561, 0.5959]], "relaxed_in": "PBE", "starting_structure": "a calculated one from the Materials Project"}, "values": {"bulk_modulus_in_GPa": 49, "shear_modulus_in_GPa": 26, "Young's_modulus_in_GPa": 67}, "notes_on_the_results": {"notes": ["Elastic constants in GPa (atoms relaxed under strains of about 1%, x along a and y in the plane of a and b): C₁₁ = 146, C₁₂ = 48.2, C₁₃ = 20.2, C₃₃ = 48.5, C₄₄ = 12.5, C₁₄ = −1.3.", "A polycrystal, by Hill's mean: bulk modulus 49.2 GPa, shear modulus 26.1 GPa, Young's modulus 66.5 GPa, Poisson's ratio 0.27. The crystal is so anisotropic that the mean is only a rough guide, since Reuss's and Voigt's bounds put the bulk modulus between 40.9 and 57.5 GPa and the shear modulus between 20.7 and 31.5 GPa."]}, "run_times": {"this_calculation": ["Our DFT code, PBE relaxation in a fixed cell for the elastic constants, 4 runs (11 atoms, 196 k-points, 6 steps): 8 to 17 s each on 16 vCPUs, summing to 41 s.", "Our DFT code, PBE relaxation in a fixed cell for the elastic constants (11 atoms, 196 k-points, 2 steps): 6 s on 4 vCPUs (AMD EPYC).", "Together these used 11 vCPU-minutes."]}}